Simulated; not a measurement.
{"property": "hyperfine couplings of a paramagnetic defect, as ESR and ENDOR would see them", "host": "zinc-blende GaAs", "formula": "GaAs", "defect": "Ga on a site of As next to N on a site of As", "symbol": "Ga_As–N_As", "charge": 0, "spin_S": "1", "method": "Every coupling is calculated by DFT, and not measured, in the plane-wave PAW program VASP 6.6.1 (a patched build), with the tensors as in Szász, Hornos, Marsman and Gali (Phys. Rev. B 88, 075202). Each is under its method's name: the screened hybrid HSE06; DD-PBE0, an unscreened hybrid with a share of 1/ε∞ = 0.086 of exact exchange (with ε∞ from r²SCAN in our DFT code); the meta-GGA r²SCAN; or the GGA PBEsol. With less exact exchange a trapped carrier tends to spread further. The cell has 216 sites, on r²SCAN's lattice from our DFT code, with one mean-value k-point, a cutoff of 400 eV and the PAW files As_GW, Ga_GW and N. The starting structure and the spin came from an earlier search over sites, shapes and spins, in r²SCAN and HSE06 in our DFT code. HSE06 relaxed it at that spin, aiming at forces under 0.05 eV/Å. Each method was then made self-consistent at that one structure and spin, from HSE06's orbitals. To show the one k-point's error, which is probably smaller in the hybrids, PBEsol was also run on a 2×2×2 Monkhorst–Pack mesh. The contact term includes VASP's perturbative term for the core's polarisation at N, which VASP finds with a GGA's potential in every method. It leaves out the frozen core's polarisation at As and Ga. No quadrupole coupling is given for Ga, as the field gradient there depends too much on the PAW file or on spin–orbit coupling. No zero-field splitting is given, since this method can't give one for spins on heavier atoms or on separate anions. The calculation is scalar-relativistic, with no spin–orbit coupling, and so has no g shift and no orbital term. It has no vibrations either. Nuclear spins, moments and abundances are from EasySpin's table, after Stone (IAEA INDC(NDS)-0658 and 0650).", "lab_check": "For nuclei other than transition-metal guests' own, the method passed its check against 73 measured couplings of 45 centres: HSE06's median error in a coupling's size was 7%, with 65 within 30%. DD-PBE0's was 7%, r²SCAN's 10% and PBEsol's 19%. HSE06's median error in 16 measured quadrupole couplings' sizes was 8%, and 58 of 71 centres had the point group of their source's model. Signs weren't checked, and many of the measured values were read from abstracts or from others' tables. Another 8 measured centres have no finished calculation.", "known_error": "In tests in HSE06 on a few centres, the largest coupling of the atom with the most spin changed by up to 7% in a cell twice as large (5 centres, in SiC, AlN, Si₃N₄ and HfO₂), by up to 3% with a higher cutoff and finer grids (9 centres), and by under 1% when relaxed further (10). In the first two of those tests, weaker couplings changed by up to 11% and 6%. All of those were at the Γ point. For five more centres in smaller cells of InGaZnO₄, In₂O₃ and ZnO, three of them at a mean-value point, the higher cutoff and finer grids changed none by over 4%. In narrower gaps the spin reaches further, and the errors are larger: for Se⁺ in Si, in PBEsol, 512 sites on a mesh changed the nearest Si's coupling by about 20%, and a weaker one by over a factor of two. Each PAW file was tested on a few small radicals or free ions, against all-electron X2C in PySCF in the same functional, with the coupling's operator by our own code. Each isotope below has VASP's error in a for the worst test with s-like spin, and for the worst with pure p or d spin, whose a comes from polarisation alone, where there was such a test. Those errors are percentages of the all-electron HSE06 value, and a positive one lies on the side away from zero. With p or d spin, much of r²SCAN's and PBEsol's difference from HSE06 in a is this error in the core's treatment, so b and the atoms' spins compare the functionals more fairly. The field gradients weren't tested in that way. Quadrupole couplings of B, Zn, Ga, Ge and In may be somewhat off. Searching 61 defects again, with three times the random moves, found a lower state at 7 of their 183 stable charges (4%).", "definitions": "Couplings are for H = S·A·I, with the state's whole spin S, and include the sign of the isotope's magnetic moment. The isotropic part a is the contact term. The axial part b is half of the dipolar principal value of largest size, so an axial tensor has a + 2b along its axis and a − b across it. At g = 2, 28.0 MHz splits a line by 1 mT. Vzz is the electric field gradient's principal value of largest size, and η is |Vxx − Vyy|/|Vzz|. In the methods other than HSE06, b and Vzz are from the principal values whose axes lie nearest to HSE06's. An atom's spin is the net spin, in electrons, of all the space that is nearer to it than to any other atom, so a vacancy's is shared among its neighbours. The parts by angular momentum are those within its PAW sphere, which misses much of a diffuse orbital and can take in some of a neighbour's. Places are in Å from the defect's middle. They and the axes are in the Cartesian frame of the primitive cell below. A small v is a vacancy.", "notes": ["Another state, with S = 0, was relaxed too, and in HSE06 lies 0.07 eV below this one, which is too close to tell which is the ground state."], "structure_in_HSE06": {"in_words": "One Ga lies on a 4-fold site of As, with 4 Ga at 2.44 to 2.59 Å. One N lies on a 4-fold site of As, with 4 Ga at 2.04 to 2.06 Å. Those two atoms are 3.96 Å apart.", "atoms_as_element_x_y_z_spin": ["Ga -0.04 -1.40 -1.40 0.52", "N 0.04 1.40 1.40 0.00", "Ga -1.18 2.55 2.56 0.00", "Ga 1.22 2.54 0.16 0.00", "Ga -1.06 0.17 0.17 0.04", "Ga 1.22 0.15 2.55 0.00", "Ga -1.33 -2.90 -2.89 0.08", "Ga 1.48 -0.06 -2.97 0.24", "Ga 1.49 -2.98 -0.05 0.24"]}, "spin_on_all_atoms_by_element": {"HSE06": {"As": 0.67, "Ga": 1.33, "N": 0.0}, "DD-PBE0": {"As": 0.73, "Ga": 1.27, "N": 0.0}, "r²SCAN": {"As": 0.72, "Ga": 1.28, "N": 0.0}, "PBEsol": {"As": 0.79, "Ga": 1.21, "N": 0.0}, "PBEsol on the mesh": {"As": 0.83, "Ga": 1.17, "N": 0.0}}, "isotopes": {"⁶⁹Ga": {"I": "3/2", "γ/2π_MHz/T": 10.248, "Q_barn": 0.171, "natural_abundance_percent": 60.108, "tests_on_radicals": {"with s-like spin": {"all_electron_a_in_HSE06_MHz": 1783, "VASP's_error_percent": {"HSE06": 1, "r²SCAN": -4, "PBEsol": 1}}, "with pure p spin": {"all_electron_a_in_HSE06_MHz": -310, "VASP's_error_percent": {"HSE06": 6, "r²SCAN": 39, "PBEsol": 2}}, "VASP's_error_in_b_in_HSE06_percent": 3}}, "¹⁴N": {"I": "1", "γ/2π_MHz/T": 3.078, "Q_barn": 0.02044, "natural_abundance_percent": 99.632, "tests_on_radicals": {"with s-like spin": {"all_electron_a_in_HSE06_MHz": 127, "VASP's_error_percent": {"HSE06": 2, "r²SCAN": 13, "PBEsol": 5}}, "with pure p spin": {"all_electron_a_in_HSE06_MHz": 26.2, "VASP's_error_percent": {"HSE06": 6, "r²SCAN": 67, "PBEsol": 22}}, "VASP's_error_in_b_in_HSE06_percent": 3}}, "⁷⁵As": {"I": "3/2", "γ/2π_MHz/T": 7.315, "Q_barn": 0.314, "natural_abundance_percent": 100.0, "tests_on_radicals": {"with s-like spin": {"all_electron_a_in_HSE06_MHz": 1127, "VASP's_error_percent": {"HSE06": 2, "r²SCAN": -3, "PBEsol": 3}}, "with pure p spin": {"all_electron_a_in_HSE06_MHz": -25.0, "VASP's_error_percent": {"HSE06": 43, "r²SCAN": 218, "PBEsol": -30}}, "VASP's_error_in_b_in_HSE06_percent": 1}}}, "about_the_shells": "No symmetry was imposed on the runs. The approximate point group has those of the crystal's operations that keep the nearby atoms within 0.07 Å (0.2 Å in a flexible network, if its bonds match), and the main spins and their couplings within 15%, in HSE06 or on a mesh if one was run. Spins and tensors are averaged over it, since the supercell and its k-point often have less symmetry than the defect. Where they split like nuclei by more than that, the group found is too low. A shell is the nuclei of one element that lie about as far from the defect's middle and whose principal values match within about 5% of the largest, by symmetry or by chance. Its values are their mean, and its place, neighbours and axis are those of one of them. Only the defect's own atoms, those with the most spin and the most strongly coupled are given, and none that lies nearly as close to the defect's image in the next cell. The values are for one frozen structure, whose spin can be gathered on fewer atoms than ESR finds. A real centre that hops or tunnels between like distortions shows their average, and one on another of the host's sites may differ.", "approximate_point_group": "Cs", "shells": [{"nucleus": "⁶⁹Ga", "count": 1, "role": "the defect's own and the one with the most spin in HSE06", "place_Å": "-0.04 -1.40 -1.40", "neighbours": "4 Ga at 2.44 to 2.59 Å", "spin_on_each_atom": {"HSE06": 0.52, "DD-PBE0": 0.472, "r²SCAN": 0.49, "PBEsol": 0.424, "PBEsol on the mesh": 0.415}, "spin_in_its_sphere_in_HSE06": {"s": -0.002, "p": 0.421, "d": 0.024}, "isotropic_a_MHz": {"DD-PBE0": -59.6, "PBEsol": -18.6, "PBEsol on the mesh": -17.5}, "axial_b_MHz": {"HSE06": -41.2, "DD-PBE0": -37.4, "r²SCAN": -41.0, "PBEsol": -33.0, "PBEsol on the mesh": -31.9}, "principal_values_in_HSE06_MHz": [-169, -46.4, -43.3], "axis_of_b_in_HSE06": "0.02 0.71 0.71"}, {"nucleus": "¹⁴N", "count": 1, "role": "the defect's own", "place_Å": "0.04 1.40 1.40", "from_the_nearest_atom_with_the_most_spin_Å": 3.96, "neighbours": "4 Ga at 2.04 to 2.06 Å", "spin_on_each_atom": {"HSE06": -0.003, "DD-PBE0": -0.002, "r²SCAN": -0.002, "PBEsol": -0.001, "PBEsol on the mesh": 0.001}, "spin_in_its_sphere_in_HSE06": {"s": -0.001, "p": -0.002}, "isotropic_a_MHz": {"HSE06": -0.81, "DD-PBE0": -0.59, "r²SCAN": -0.54, "PBEsol": -0.44, "PBEsol on the mesh": -0.51}, "core's_part_of_a_in_HSE06_MHz": 0.06, "axial_b_MHz": {"HSE06": -0.11, "DD-PBE0": -0.1, "r²SCAN": -0.1, "PBEsol": -0.09, "PBEsol on the mesh": -0.09}, "principal_values_in_HSE06_MHz": [-1.03, -0.79, -0.61], "quadrupole_coupling_eQVzz/h_MHz": {"HSE06": -0.49, "DD-PBE0": -0.5, "r²SCAN": -0.5, "PBEsol": -0.51, "PBEsol on the mesh": -0.42}, "η_in_HSE06": 0.32}, {"nucleus": "⁶⁹Ga", "count": 2, "place_Å": "1.49 -2.98 -0.05", "from_the_nearest_atom_with_the_most_spin_Å": 2.59, "neighbours": "3 As at 2.44 to 2.45 Å and 1 Ga at 2.59 Å", "spin_on_each_atom": {"HSE06": 0.24, "DD-PBE0": 0.218, "r²SCAN": 0.224, "PBEsol": 0.197, "PBEsol on the mesh": 0.191}, "spin_in_its_sphere_in_HSE06": {"s": 0.025, "p": 0.169, "d": 0.017}, "isotropic_a_MHz": {"HSE06": 170, "DD-PBE0": 159, "r²SCAN": 150, "PBEsol": 159, "PBEsol on the mesh": 153}, "axial_b_MHz": {"HSE06": 36.2, "DD-PBE0": 32.4, "r²SCAN": 35.1, "PBEsol": 28.3, "PBEsol on the mesh": 27.5}, "principal_values_in_HSE06_MHz": [242, 134, 133], "axis_of_b_in_HSE06": "0.59 -0.55 0.59"}, {"nucleus": "⁶⁹Ga", "count": 1, "place_Å": "-1.33 -2.90 -2.89", "from_the_nearest_atom_with_the_most_spin_Å": 2.48, "neighbours": "3 As at 2.46 to 2.47 Å and 1 Ga at 2.48 Å", "spin_on_each_atom": {"HSE06": 0.082, "DD-PBE0": 0.076, "r²SCAN": 0.074, "PBEsol": 0.073, "PBEsol on the mesh": 0.071}, "spin_in_its_sphere_in_HSE06": {"s": 0.012, "p": 0.048, "d": 0.012}, "isotropic_a_MHz": {"HSE06": 89.7, "DD-PBE0": 82.2, "r²SCAN": 86.5, "PBEsol": 79.9, "PBEsol on the mesh": 78.5}, "axial_b_MHz": {"HSE06": 11.5, "DD-PBE0": 10.2, "r²SCAN": 10.9, "PBEsol": 8.96, "PBEsol on the mesh": 8.77}, "principal_values_in_HSE06_MHz": [113, 79.2, 77.3], "axis_of_b_in_HSE06": "0.49 0.62 0.62"}, {"nucleus": "⁷⁵As", "count": 2, "place_Å": "-0.01 -4.35 1.33", "from_the_nearest_atom_with_the_most_spin_Å": 4.02, "neighbours": "4 Ga at 2.45 to 2.47 Å", "spin_on_each_atom": {"HSE06": 0.052, "DD-PBE0": 0.052, "r²SCAN": 0.052, "PBEsol": 0.052, "PBEsol on the mesh": 0.055}, "spin_in_its_sphere_in_HSE06": {"s": 0.003, "p": 0.026, "d": 0.001}, "isotropic_a_MHz": {"HSE06": 23.5, "DD-PBE0": 22.0, "r²SCAN": 27.3, "PBEsol": 23.0, "PBEsol on the mesh": 19.7}, "axial_b_MHz": {"HSE06": 9.08, "DD-PBE0": 8.87, "r²SCAN": 9.26, "PBEsol": 8.36, "PBEsol on the mesh": 9.33}, "principal_values_in_HSE06_MHz": [41.7, 14.7, 14.1], "axis_of_b_in_HSE06": "-0.23 -0.68 0.70", "quadrupole_coupling_eQVzz/h_MHz": {"HSE06": 21.8, "DD-PBE0": 21.4, "r²SCAN": 20.8, "PBEsol": 20.9, "PBEsol on the mesh": 18.4}, "η_in_HSE06": 0.47}, {"nucleus": "⁷⁵As", "count": 2, "place_Å": "2.76 -1.41 1.33", "from_the_nearest_atom_with_the_most_spin_Å": 3.91, "neighbours": "4 Ga at 2.45 to 2.52 Å", "spin_on_each_atom": {"HSE06": 0.058, "DD-PBE0": 0.058, "r²SCAN": 0.058, "PBEsol": 0.056, "PBEsol on the mesh": 0.055}, "spin_in_its_sphere_in_HSE06": {"s": 0.002, "p": 0.029, "d": 0.001}, "isotropic_a_MHz": {"HSE06": 18.9, "DD-PBE0": 16.6, "r²SCAN": 22.5, "PBEsol": 17.1, "PBEsol on the mesh": 16.3}, "axial_b_MHz": {"HSE06": 10.5, "DD-PBE0": 10.2, "r²SCAN": 10.6, "PBEsol": 9.64, "PBEsol on the mesh": 9.25}, "principal_values_in_HSE06_MHz": [39.9, 8.95, 7.84], "axis_of_b_in_HSE06": "0.62 0.28 0.73", "quadrupole_coupling_eQVzz/h_MHz": {"HSE06": 26.3, "DD-PBE0": 27.6, "r²SCAN": 27.2, "PBEsol": 28.1, "PBEsol on the mesh": 27.2}, "η_in_HSE06": 0.69}, {"nucleus": "⁷⁵As", "count": 2, "place_Å": "-2.73 -1.41 1.31", "from_the_nearest_atom_with_the_most_spin_Å": 3.81, "neighbours": "4 Ga at 2.44 to 2.56 Å", "spin_on_each_atom": {"HSE06": 0.036, "DD-PBE0": 0.037, "r²SCAN": 0.038, "PBEsol": 0.038, "PBEsol on the mesh": 0.04}, "spin_in_its_sphere_in_HSE06": {"s": 0.003, "p": 0.018}, "isotropic_a_MHz": {"HSE06": 26.2, "DD-PBE0": 24.4, "r²SCAN": 29.4, "PBEsol": 24.3, "PBEsol on the mesh": 22.7}, "axial_b_MHz": {"HSE06": 6.42, "DD-PBE0": 6.48, "r²SCAN": 6.75, "PBEsol": 6.33, "PBEsol on the mesh": 6.5}, "principal_values_in_HSE06_MHz": [39.0, 20.2, 19.3], "axis_of_b_in_HSE06": "0.70 0.37 -0.61", "quadrupole_coupling_eQVzz/h_MHz": {"HSE06": 17.6, "DD-PBE0": 17.8, "r²SCAN": 18.3, "PBEsol": 17.6, "PBEsol on the mesh": 16.8}, "η_in_HSE06": 0.33}, {"nucleus": "⁷⁵As", "count": 2, "place_Å": "-2.80 -1.53 -4.33", "from_the_nearest_atom_with_the_most_spin_Å": 4.02, "neighbours": "4 Ga at 2.45 to 2.47 Å", "spin_on_each_atom": {"HSE06": 0.041, "DD-PBE0": 0.042, "r²SCAN": 0.043, "PBEsol": 0.043, "PBEsol on the mesh": 0.044}, "spin_in_its_sphere_in_HSE06": {"s": 0.003, "p": 0.022}, "isotropic_a_MHz": {"HSE06": 21.7, "DD-PBE0": 19.7, "r²SCAN": 24.4, "PBEsol": 20.2, "PBEsol on the mesh": 18.2}, "axial_b_MHz": {"HSE06": 7.52, "DD-PBE0": 7.54, "r²SCAN": 7.88, "PBEsol": 7.38, "PBEsol on the mesh": 7.35}, "principal_values_in_HSE06_MHz": [36.7, 14.5, 13.9], "axis_of_b_in_HSE06": "0.70 -0.37 0.61", "quadrupole_coupling_eQVzz/h_MHz": {"HSE06": 8.34, "DD-PBE0": 8.48, "r²SCAN": 8.6, "PBEsol": 8.15, "PBEsol on the mesh": 9.98}, "η_in_HSE06": 0.77}], "agreement_between_methods": {"about": "Each is against HSE06. The overlap is 1 − Σ|s − s′|/Σ(|s| + |s′|) over all atoms, and is 1 where their spins are the same. The counts and the mean are over the shells above that have a principal value of 5 MHz or more in HSE06, and the mean is of the changes' sizes, in the principal value whose axis lies nearest to that of HSE06's largest.", "DD-PBE0": {"overlap_of_the_atoms'_spins": 0.95, "shells_with_the_same_sign_of_a": "7 of 7", "same_strongest_shell": true, "mean_change_in_the_largest_principal_value_percent": 8}, "r²SCAN": {"overlap_of_the_atoms'_spins": 0.96, "shells_with_the_same_sign_of_a": "7 of 7", "same_strongest_shell": true, "mean_change_in_the_largest_principal_value_percent": 10}, "PBEsol": {"overlap_of_the_atoms'_spins": 0.9, "shells_with_the_same_sign_of_a": "7 of 7", "same_strongest_shell": true, "mean_change_in_the_largest_principal_value_percent": 14}}, "host_crystal": {"space_group": "F-43m", "primitive_cell_Å": ["2.8340 -2.8341 0.0000", "-2.8340 0.0000 -2.8340", "2.8340 2.8341 0.0000"], "supercell_matrix": [[3, 6, 3], [3, 0, 3], [3, 0, -3]], "nearest_image_Å": 17}, "run_times": ["a rough start in PBEsol or PBEsol+U, an HSE06 relaxation, and the couplings in HSE06 and then in the three other methods, and in PBEsol on a mesh, in VASP (216 atoms): 11,339 s on 32 vCPUs (AMD EPYC).", "a rough start in PBEsol or PBEsol+U and an HSE06 relaxation of the other state, in VASP (216 atoms): 7,085 s on 32 vCPUs (AMD EPYC)."]}